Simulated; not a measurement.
{"formula": "Ag2CO3", "space_group": "P2_1/m", "property": "surface energy and band edges", "of": {"face": "(1 1 -1)", "termination": "AgO, with C at 0.37 Å beneath it as cut"}, "method": {"name": "r²SCAN on a slab, with HSE06 for the band edges that are marked so", "program": "dft", "known_error": "In our tests on ten faces, ionisation energies were on average 0.4 eV off in HSE06 and 0.8 in r²SCAN, and up to 1.1 and 1.7 too low (MgO), and seven faces' affinities 0.3 and 0.4 eV off on average, and up to 0.9 and 1.2; the surface energy is untested."}, "notes": ["The cut parts a slightly buckled plane of atoms, and a face that ends in the whole plane can have very different values.", "The cut breaks 14.1 Ag–Ag (2.77 to 3.18 Å) and 3.5 Ag–O (2.23 Å) bonds per nm², besides 7.0 Ag–O (2.70 Å) contacts, for the two new faces together.", "The slab is bare and stoichiometric. A learned potential (PET-OMat) chose its cut and starting positions, from which r²SCAN relaxed it, with its middle held. A reconstruction may have been missed.", "The remaining notes are on the crystal's structure and ground state.", "r²SCAN puts Cu's and Ag's filled d levels too high, so such a compound's gap is typically 0.8 to 1.5 eV too narrow, and can close."], "values": {"surface_energy_J_per_m2": 0.37, "ionisation_energy_eV": 5.26, "electron_affinity_eV": 4.44, "ionisation_energy_hse06_eV": 5.98, "electron_affinity_hse06_eV": 4.1, "gap_at_face_eV": 0.81, "tensile_surface_stress_averaged_over_directions_N_per_m": 0.2, "outer_atoms_move_out_from_slab_middle_A": {"Ag": -0.03, "O": 0.05}}, "structure": {"cell": {"a": 3.181, "b": 9.642, "c": 4.904, "beta": 93.62}, "sites": [["Ag", "4f", 0.236, 0.0716, 0.2007], ["C", "2e", 0.797, 0.25, 0.7148], ["O", "2e", 0.9738, 0.25, 0.9603], ["O", "4f", 0.2906, 0.6348, 0.4068]], "relaxed_in": "r²SCAN", "starting_structure": "a measured one from the Crystallography Open Database", "slab": {"atoms": 72, "thickness_A": 15.8, "surface_cell": {"a": 5.67, "b": 10.15, "gamma": 99.1}}}, "ground_state": {"method": "r²SCAN", "program": "dft", "energy_above_hull_meV_per_atom": 0, "magnetic_order": "none"}, "notes_on_the_results": {"notes": ["Another cut of this face gives 0.33 J/m²."]}, "run_times": {"this_property": ["The learned potential PET-OMat, screening and relaxations of candidate slabs, 3 runs (at most 128 atoms): from 2.6 min (1 face) to 8.5 min (13 faces) on 16 vCPUs, summing to 14 min.", "r²SCAN relaxation in a fixed cell, 8 runs (cell with vacuum): from 1.9 min (72 atoms, 12 k-points, 4 steps) to 8.9 min (72 atoms, 12 k-points, 10 steps) on 16 vCPUs, summing to 33 min.", "r²SCAN single point, 11 runs (cell with vacuum): from 11 s (48 atoms, 6 k-points) to 39 s (72 atoms, 15 k-points) on 16 vCPUs, summing to 5.1 min.", "r²SCAN single point, 4 runs: from 8 s (12 atoms, 195 k-points) to 25 s (48 atoms, 6 k-points, cell with vacuum) on 4 vCPUs (AMD EPYC), summing to 54 s.", "r²SCAN single point with band energies, 4 runs (72 atoms, cell with vacuum): from 73 s (15 k-points, bands at 18 k-points) to 2.3 min (15 k-points, bands at 22 k-points) on 16 vCPUs (AMD EPYC), summing to 6.7 min.", "r²SCAN single point with band energies, 2 runs (12 atoms, bands at 1 k-point): 6 s (135 k-points) and 7 s (108 k-points) on 4 vCPUs (AMD EPYC).", "HSE06 single point with band energies (12 atoms, 108 k-points, bands at 5 k-points): 87 s on 16 vCPUs (AMD EPYC).", "HSE06 single point, 4 runs (48 atoms, cell with vacuum): from 7.5 min (6 k-points) to 9.2 min (8 k-points) on 16 vCPUs (AMD EPYC), summing to 34 min.", "Together these used 25 vCPU-hours.", "These runs were for 4 cuts of its faces together."]}}